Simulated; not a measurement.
{"formula": "SnGe3", "space_group": "P-4m2", "property": "lattice thermal conductivity", "of": {"temperature_K": 300}, "method": {"name": "the phonons' Boltzmann equation with three-phonon, four-phonon and isotope scattering but none by electrons, and wave-like tunnelling between branches, on forces from r²SCAN", "program": "The DFT code, phono3py 4.13 and FourPhonon 1.3, with our own scripts for the force constants", "known_error": "In our test of r²SCAN near 300 K on 44 crystals that are bonded in three dimensions, it lay typically 13% above single crystals' measured values and 50% above polycrystals', and one in ten was off by a factor of 2. None of those was a metal or a magnet, or held hydrogen."}, "notes": ["The conductivity is the ordered model's. Scattering by disorder is left out, so the disordered alloy's may be several times lower, above all where it mixes unlike masses.", "The conductivity is a mean over directions, for the perfect lattice as it is at 0 K, whether or not that survives to this temperature.", "The force constants were fitted to the forces in 128 randomly displaced supercells, without the long-range forces of Born charges, which need a gap.", "In r²SCAN the crystal has no gap, or one of under 0.1 eV. Heat that electrons carry, which is most of a good metal's, is left out, and so is their scattering of phonons. In our test, InAs, InSb and black phosphorus, whose calculated gaps are under 0.1 eV, came within 13% of their measured conductivities. Cu, TiC and θ-TaN came within 15% of the lattice's part in published calculations that have that scattering, but W was 4 times as high. Al was about 2 to 3.5 times as high as published even without it. TiN, HfN, TaC and NbC, which were checked for their high values, were 4 to 9 times as high as published lattice parts.", "The strongest bonds set the cubic forces' share, which says little of a loosely held atom.", "The carriers' medians are weighted by the heat that each mode carries, and that of the free path needn't be the product of the other two. These medians follow whichever modes still carry the heat, so more scattering can raise them.", "Branches are counted from the lowest at each wavevector.", "The phonons' mesh has 3,757 wavevectors, and a listed mode's share of the heat is that of all its equivalent wavevectors together. The modes nearest Γ also stand for the longer waves that the mesh misses, so their shares, and those of the lowest frequencies, depend on the mesh.", "The grains' walls are taken to scatter every phonon.", "The heat capacity and the diffusivity too are the vibrations' alone.", "The supercells' electrons are smeared by 0.2 eV, which weakens any anomaly that comes from the Fermi surface.", "Wavevectors q are in the reciprocal axes of the conventional cell.", "The values leave out spin–orbit coupling.", "The remaining notes are on the crystal's structure and ground state.", "r²SCAN puts grey tin, the reference for Sn, about 0.1 eV per atom too far below white tin, the metal (against the real difference in Mehl et al., arXiv:2010.07168). So a metal's formation energy can be about 0.1 eV too high for each Sn atom, as our fit to measured intermetallics also finds, with a wide scatter. That changes its energy above the hull only where elemental Sn is a competing phase."], "caution": "The crystal's structure or ground state is in some doubt; see the notes after the results.", "values": {"conductivity_W_per_m_K": 31, "conductivity_by_axis_W_per_m_K": {"a": 32, "b": 32, "c": 28}, "isotopically_pure_conductivity_W_per_m_K": 34, "conductivity_in_100_nm_grains_W_per_m_K": 11, "lattice_thermal_diffusivity_mm2_per_s": 20, "isochoric_heat_capacity_MJ_per_m3_K": 1.51, "heat_carriers": {"median_free_path_nm": 240, "median_speed_km_per_s": 2.4, "median_lifetime_ps": 100, "percent_of_heat_capacity_that_carries_half_the_heat": 1.3}, "frequency_below_which_heat_is_carried_cm-1": {"50%": 46, "90%": 108}, "percent_of_heat_by_frequency_cm-1": {"0 to 20": 16, "20 to 40": 28, "40 to 60": 23, "60 to 80": 16, "80 to 100": 6, "100 to 120": 4, "120 to 140": 3, "over 140": 5}, "percent_of_heat_by_branch": {"1": 32, "2": 25, "3": 23, "4": 6, "5": 11, "6": 1, "7 to 12": 2}, "modes_that_carry_the_most_heat": [{"branch": 1, "at": "q = (1/17, 0, 0)", "equivalent_wavevectors": 4, "frequency_cm-1": 11, "speed_km_per_s": 2.2, "lifetime_ps": 2400, "percent_of_heat": 3.4}, {"branch": 3, "at": "q = (1/17, 0, 0)", "equivalent_wavevectors": 4, "frequency_cm-1": 22, "speed_km_per_s": 4.6, "lifetime_ps": 500, "percent_of_heat": 2.9}, {"branch": 1, "at": "q = (1/17, 0, 1/13)", "equivalent_wavevectors": 8, "frequency_cm-1": 15, "speed_km_per_s": 2.4, "lifetime_ps": 1100, "percent_of_heat": 2.7}, {"branch": 3, "at": "q = (1/17, 0, 1/13)", "equivalent_wavevectors": 8, "frequency_cm-1": 31, "speed_km_per_s": 4.8, "lifetime_ps": 230, "percent_of_heat": 2.4}, {"branch": 1, "at": "q = (1/17, 1/17, 1/13)", "equivalent_wavevectors": 8, "frequency_cm-1": 19, "speed_km_per_s": 2.5, "lifetime_ps": 760, "percent_of_heat": 2.0}, {"branch": 2, "at": "q = (1/17, 0, 1/13)", "equivalent_wavevectors": 8, "frequency_cm-1": 16, "speed_km_per_s": 2.4, "lifetime_ps": 710, "percent_of_heat": 1.9}, {"branch": 3, "at": "q = (0, 0, 1/13)", "equivalent_wavevectors": 2, "frequency_cm-1": 19, "speed_km_per_s": 4.4, "lifetime_ps": 800, "percent_of_heat": 1.9}, {"branch": 2, "at": "q = (1/17, 0, 0)", "equivalent_wavevectors": 4, "frequency_cm-1": 14, "speed_km_per_s": 3.0, "lifetime_ps": 660, "percent_of_heat": 1.6}], "heat_capacity_weighted_anharmonic_linewidth_percent_of_frequency": 0.52, "cubic_forces_at_classical_thermal_displacements_percent_of_harmonic": 16, "four_phonon_percent_of_heat_carrying_phonons_scattering": 9, "tunnelling_percent_of_conductivity": 0}, "structure": {"cell": {"a": 4.17, "c": 5.929}, "sites": [["Sn", "1a", 0, 0, 0], ["Ge", "1c", 0.5, 0.5, 0.5], ["Ge", "2g", 0, 0.5, 0.2675]], "relaxed_in": "r²SCAN", "starting_structure": "an ordered model of a disordered alloy, made by putting other elements into a structure from the Materials Project or the Crystallography Open Database and relaxing it with the learned potential PET-OMat"}, "ground_state": {"method": "r²SCAN", "program": "dft", "energy_above_hull_meV_per_atom": 48, "magnetic_order": "none"}, "notes_on_the_results": {"notes": ["The conductivity would be 11% higher without four-phonon scattering, and 3% lower in the relaxation-time approximation.", "Our own correction for the longest sound waves, which phono3py's mesh samples poorly, gives 10% of the conductivity.", "A separate calculation of its harmonic spectrum, by frozen waves, found no imaginary mode at its own wavevectors.", "The remaining notes are on the crystal's structure and ground state.", "The ground state's bands, in r²SCAN, touch or overlap only slightly, and that functional can close a real gap."]}, "run_times": {"this_property": ["Drawing of randomly displaced supercells: 1 s on 4 vCPUs (AMD EPYC).", "r²SCAN single point, 126 runs: from 7 s (16 atoms, 48 k-points) to 41 s (32 atoms, 4×4×4 k-mesh) on 16 vCPUs (AMD EPYC), summing to 37 min.", "r²SCAN single point, 6 runs (16 atoms): from 18 s (3×3×3 k-mesh) to 30 s (45 k-points) on 4 vCPUs (AMD EPYC), summing to 2.6 min.", "phono3py and FourPhonon, phonon Boltzmann transport with three-phonon scattering and randomly sampled four-phonon processes, after a fit of force constants to given forces (4 atoms, 3,757 three-phonon q-points): 2.2 min on 16 vCPUs (AMD EPYC).", "Together these used 11 vCPU-hours."]}}